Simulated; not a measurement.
{"formula": "Ag2CdSnSe2S2", "space_group": "C2", "property": "refractive index and optical absorption", "method": {"name": "r²SCAN+rVV10 by independent particles, moved to HSE06's gap, without excitons, local fields, phonons or spin–orbit coupling", "program": "dft", "known_error": "In our tests on 54 crystals with direct gaps over 1.2 eV, it missed the refractive index measured below the gap by 3% on average, while Abbe numbers were about a quarter too high, and absorption near the edge was often only half the measured."}, "notes": ["The onsets share the error of HSE06's gap. In our tests on 80 compounds of Cu or Ag, HSE06 missed the measured gap by 0.35 eV on average, and was usually too narrow.", "The remaining notes are on the crystal's structure and ground state.", "r²SCAN+rVV10 puts Cu's and Ag's filled d levels too high, so such a compound's gap is typically 0.6 to 1.1 eV too narrow, and can close."], "caution": "Some of these results are doubtful; see the notes after them.", "structure": {"cell": {"a": 13.42, "b": 5.813, "c": 5.84, "beta": 115.35}, "sites": [["Ag", "4c", 0.2498, 0, 0.2867], ["Cd", "2a", 0, 0.5089, 0], ["Sn", "2b", 0, 0.0143, 0.5], ["Se", "4c", 0.1295, 0.7674, 0.867], ["S", "4c", 0.1168, 0.2491, 0.372]], "relaxed_in": "r²SCAN+rVV10", "starting_structure": "a calculated one from the Open Quantum Materials Database"}, "values": {"refractive_index_at_long_wavelengths": 2.69, "electronic_permittivity": 7.23, "refractive_index_at_589_nm": 2.81, "refractive_index_at_589_nm_by_polarisation": {"along b": 2.72, "at 9° from c": 2.73, "nearly perpendicular to the bc plane": 2.99}, "birefringence_at_long_wavelengths": 0.098, "birefringence_at_589_nm": 0.267, "abbe_number": null, "onset_of_direct_absorption_at_1_per_μm_eV": 1.05, "onset_above_band_gap_eV": 0.03, "onset_of_direct_absorption_at_10_per_μm_eV": 2.27, "direct_absorption_at_589_nm_per_μm": 8.3, "efficiency_of_an_ideal_solar_cell_0.5_μm_thick_by_direct_absorption_percent": 30.3}, "ground_state": {"method": "r²SCAN+rVV10", "program": "dft", "energy_above_hull_meV_per_atom": 20, "magnetic_order": "none"}, "notes_on_the_results": {"notes": ["Every transition is moved up by 0.62 eV, which makes the least direct gap 1.02 eV, as in HSE06. That is also its band gap.", "The transition across r²SCAN+rVV10's least direct gap, at Γ, is allowed: its Kane energy 2|p|²/m is 3.17 eV, as a mean over polarisations. That is summed over the 2 transitions within about 0.03 eV of the lowest.", "Some polarisation reaches 1 per μm at 1.03 eV, and at 1.34 eV all of them do, a spread of 0.31 eV. The first polarisation lies along b and the last nearly perpendicular to the bc plane, 90° apart.", "Up to 8 eV, the mean ε₂, smoothed, has peaks of 3.4 at 3.0 eV, 8.3 at 5.5 eV and 7.7 at 7.1 eV.", "Light of 589 nm lies above the direct gap, so the index there is the real part of a complex one, which we haven't tested and which can change fast with the wavelength. The mean index doesn't rise from 656 nm to 486, where it is 2.80 and 2.70, so it has no Abbe number.", "Sunlight (AM1.5G) offers 47.2 mA/cm² above the band gap of 1.02 eV, of which a film 500 nm thick on a mirror, with no reflection at its front, absorbs 45.2. With only the radiative loss of a perfect absorber with that gap, a film's efficiency would be 30.3%. That is as uncertain as the absorption near the edge.", "The shift exceeds the gap that it corrects, so the strength of the absorption near the edge is uncertain."]}, "run_times": {"this_property": ["HSE06 single point with band energies (8 atoms, 75 k-points, bands at 1 k-point): 37 s on 16 vCPUs (AMD EPYC).", "r²SCAN+rVV10 single point with independent-particle optics, 2 runs (8 atoms, 147 k-points): 26 s (1 k-point for the optics, 11 empty bands) and 9.8 min (38 empty bands) on 4 vCPUs (AMD EPYC).", "Together these used 51 vCPU-minutes."]}}